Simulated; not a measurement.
{"formula": "CH2HgN5", "space_group": "P2_1/c", "property": "Bader charges", "method": {"name": "r²SCAN+rVV10, with Bader's analysis of the density", "program": "our DFT code", "known_error": "In our tests on over 100 crystals, our DFT code's and VASP's mean charges of an element differed by 0.01 e in the median, and by about 0.3 e at most, in perchlorates, where our DFT code's match a calculation with all the electrons."}, "notes": ["Sites are numbered by element in the order of the structure's list, and are given only where an element's atoms differ by 0.05 e or more.", "A Bader charge is not an oxidation state: in a salt it's usually smaller, and in an alloy it also counts how the atoms share the space.", "Our own script averages the atoms' charges, and gives any maximum of the density on a bond between two like atoms of a non-metal or metalloid to those atoms.", "The values leave out spin–orbit coupling.", "The remaining notes are on the crystal's structure and ground state.", "The gap in r²SCAN+rVV10 is typically 20 to 30% too narrow, by our tests."], "structure": {"cell": {"a": 5.073, "b": 13.016, "c": 6.613, "beta": 104.12}, "sites": [["Hg", "4e", 0.0498, 0.0948, 0.031], ["C", "4e", 0.4349, 0.7218, 0.2381], ["N", "4e", 0.2422, 0.1726, 0.6271], ["N", "4e", 0.3063, 0.2265, 0.1504], ["N", "4e", 0.2864, 0.6347, 0.1874], ["N", "4e", 0.3406, 0.6828, 0.6942], ["N", "4e", 0.4519, 0.1193, 0.7199], ["H", "4e", 0.1215, 0.6406, 0.0631], ["H", "4e", 0.3904, 0.5675, 0.1956]], "relaxed_in": "r²SCAN+rVV10", "starting_structure": "a measured one from the Crystallography Open Database"}, "values": {"mean_charges_e": {"Hg": 0.57, "C": 1.6, "N": -0.62, "H": 0.48}, "charges_of_unlike_sites_e": {"N1": -0.15, "N2": -0.79, "N3": -1.28, "N4": -0.76, "N5": -0.14}, "mean_basin_volumes_Å3": {"Hg": 26.9, "C": 4.7, "N": 13.1, "H": 3.3}}, "ground_state": {"method": "r²SCAN+rVV10", "program": "our DFT code", "energy_above_hull_meV_per_atom": 256, "magnetic_order": "none"}, "notes_on_the_results": {"notes": ["The basins leave out 2% of the cell, where the density is under 0.001 electrons per bohr³."]}, "run_times": {"this_property": ["Our DFT code, r²SCAN+rVV10 single point with Bader charges (36 atoms, 100 k-points): 21 s on 16 vCPUs (AMD EPYC)."]}}